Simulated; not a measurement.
{"title": "A matched pair for the selective deposition of Ru: Ru(tmm)(CO)₃, with AcOH as the inhibitor, on Ru(0001) and on Ta₂O₅", "precursor": "Ru(tmm)(CO)₃ [tricarbonyl(trimethylenemethane)ruthenium]", "inhibitor": "AcOH [acetic acid]", "co-reactant": "H₂ [hydrogen]", "series": ["Selective deposition: Ru(tmm)(CO)₃ [tricarbonyl(trimethylenemethane)ruthenium], after each inhibitor, on two surfaces. The first is bare Ru(0001), and the second is amorphous Ta₂O₅ with 4.7 OH per nm²", "Selective deposition: Ru(tmm)(CO)₃ [tricarbonyl(trimethylenemethane)ruthenium], after AcOH [acetic acid], on two surfaces. The first is bare Ru(0001), and the second is each member in turn"], "method": "Plane-wave PAW DFT, on periodic slabs. Learned potentials quenched any glass and proposed the poses and paths, and r²SCAN+rVV10 refined the lowest, so it gives the structures, bond lengths and charges. The other functionals' energies are single points on those structures, with hybrids only where the slab has a gap. A lower pose or path may exist, and only a few sorts of first reaction were searched. On a layer those were up to three sorts at what is left of the surface, and one attack on the inhibitor.", "known_errors": "Such calculations failed our test of whether they predict a measured selectivity. A kinetic rule, which we fixed beforehand, turned their energies into a call of growth on one surface, on the other, or with no selectivity. It was right for 22 of 50 published cases (44%), where always saying “no selectivity” is right for 25. Of the 25 selective cases it got 6 and had 3 backwards, and it called 9 of the other 25 selective. Where all the functionals agreed it was right for 19 of 38. On 24 further cases it got 11, as does that same guess. This tests the slabs, the energies and that rule together, and says nothing of any one energy's accuracy. The simpler comparisons of rates that are given here weren't tested themselves, and neither they nor the methods' agreement should be read as a forecast of whether or where a film grows. Each surface is one small, ideal patch, which is taken to stay as it is. A rate is that of the most reactive site that was found, however scarce, so a face with few such sites can seem as reactive as one with many. Steps, grain boundaries, dirt, later reactions, the precursor's decomposition in the gas and the growth of nuclei are left out, so a ratio of first steps' rates isn't a film's selectivity. This method's transition states missed our check against measurements: r²SCAN+rVV10 put 18 of 19, mostly of small molecules on silicon and metals, lower against the gas than experiments do, and was off by 0.38 eV on average (76% of their mean size, or 3.7 decades in a rate at 250 °C), and rev-vdW-DF2 by 0.30 eV (59%). A second check judged r²SCAN+rVV10's mean errors by pass marks that we fixed beforehand. Its measurements are mostly of small molecules, and its desorptions mostly of weakly bound ones, near 200 K. The 55 free-energy barriers to desorption from metals were 22% off, mostly too high, which passes, but is no better than guessing one value for all (rev-vdW-DF2 was 30% off, mostly too low, and misses). Without Au and Ag r²SCAN+rVV10's error is 32%, which would miss. The 31 on bare oxides and graphite were 18% off, which passes (rev-vdW-DF2 was 29% off, and misses). The 20 prefactors of desorption were 1.5 decades off, mostly too high, which only just passes, but is no better than guessing one value for all. The 16 free-energy barriers to a first reaction on metals were 26% off, mostly too low, which misses (rev-vdW-DF2 was 26% off, mostly too low, and misses). The 14 free-energy barriers to a layer's decomposition on metals were 51% off, mostly too high, which misses, and is no better than guessing one value for all (rev-vdW-DF2 was 50% off, and misses). The worst was four times too high, in a perfect layer that left its fragments no free site, and 3 more layers gave no value. The 10 chances that a precursor reacts at a collision were 4.2 decades off, too high in 8, which misses, and is no better than guessing one value for all (rev-vdW-DF2 was 4.0 decades off, too high in 8, and misses). About half of those references are our estimates from the dose that saturates a face, whereas the calculation is for its best site. The 12 chances that H₂ or CH₄ reacts at a collision with a metal were 1.6 decades off, too high in 12, which passes (rev-vdW-DF2 was 1.0 decades off, too high in 10, and passes). The 43 full layers' densities were 27% off, which misses. On metals the outcome was right for 42 of 43 molecules that react on heating, and 18 of 27 that leave whole, which misses. Another 5 of its slowest cases hadn't ended. No rate was checked for a precursor of Mo, Ru or Hf, on a native oxide, or for any precursor on a layer. The Ta₂O₅ slab isn't in its lowest form. The values here count from the slab as it was prepared, unless they say otherwise.", "definitions": "Energies are electronic ones, in eV, with no zero-point term. A binding energy, a top and a reaction energy count from the surface and the molecule apart, and are negative where they lie lower. A reaction's top is its highest saddle, or what stands in for one, and its products may lie higher still. Its barrier is that top above the whole molecule's bound state, as it's given. No barrier was searched between that state and the gas or a path's start, so the desorption barrier is taken as the binding's size. A reaction's values are those of the site where its path was followed, and its product may lie lower at another. A table of the fastest reaction's rates takes each method's own fastest at each temperature. But on a layer each reaction's way in from the gas was followed too, and gives the top where it's the harder step. A layer's loss counts from the intact layer, with any co-reactant apart. It's that of one of the better-held molecules, so a weaker one may go sooner, and the last ones later. A method that has no value for it is given r²SCAN+rVV10's in the fates. Those and the uptakes are a freshly dosed layer's, before any co-reactant. A star marks what is bound to the surface, and ·H a molecule or ligand that has taken up a hydrogen.", "rates": {"about": "Rates are by transition-state theory, from each named method's energies on r²SCAN+rVV10's structures, with a value for each temperature. The spread is the range of the methods' logarithms. rev-vdW-DF2 and optB88-vdW are close kin, so their agreement shows little. Gases are ideal, with their translation, rigid rotation, symmetry number and spin. Calculated vibrations are r²SCAN+rVV10's harmonic ones, of the whole molecule and of the surface's light atoms that it engages. A small imaginary one counts as real, and any under 50 cm⁻¹ is raised to that. Vibrations from the clean face are r²SCAN+rVV10's harmonic ones for the same sort of state without the inhibitor, so they leave out any entropy that crowding takes. Estimated vibrations come from a rule of ours, which turns a gas's rigid motions into soft vibrations and is fitted to calculated ones, so their prefactors are only typical ones. On 919 calculated states, most of them outside that fit, it misses the free energy's thermal part by 12% on average (about 13-fold in a rate at 280 °C), and by far more with bulky ligands, so it's shifted to match a like calculated state where there is one. For a bulky precursor that is bonded or reacting on an insulator's layer, that shift instead comes from fits of ours to how tightly its structure is held, made on about 4,000 calculated states. With each face left out in turn, they miss those states' thermal part by 5% on average (about threefold in a rate at 250 °C). They're less sure in the most crowded states, and at a top that is no saddle. On a conductor's layer the same fits are used, and are less sure, since they were made on insulators. They're corrected there by half of their mean miss on the clean face, for that precursor or else for others. Every site is taken to cover 0.2 nm², to match the calculated one, to ignore its neighbours and to trap each molecule that strikes it while it's empty. Desorption follows from that by detailed balance. “At once” marks a constant over kT/h, about 10¹³ s⁻¹, where this theory fails and no spread is given. A reaction's rate is how fast an unreacted site is converted for good, if that were its only reaction. A product can fall back until its by-product leaves, or until a further step uses it up, which is assumed to take a second. Only the time that a site spends unreacted is counted, so a rate can exceed that step's. A layer's group that leaves as a molecule counts as lost only once it's in the gas. An H atom that splits off an arriving molecule on a metal is assumed not to return. The rate includes the wait for a molecule, so it can't exceed the collisions, and methods that all reach that limit may still differ on the barrier. Tunnelling, other conformers and a weakly bound molecule's free gliding are left out, so the spread isn't the whole error. These are single steps on an ideal face, and not rates of growth.", "celsius": [150, 250, 350], "pressures_Pa": {"precursor": 10, "inhibitor": 100, "co-reactant": 100}}, "surfaces": {"Ru(0001)": {"is": "bare Ru(0001)", "work_function_eV": {"r²SCAN+rVV10": 5.15}}, "Ta₂O₅": {"is": "amorphous Ta₂O₅ with 4.7 OH per nm²", "note": "This is one patch of 1.3 nm² of one glass, whose sites differ from each other and from other patches'.", "slab's_band_edges_from_the_vacuum_eV": {"r²SCAN+rVV10": {"highest_filled": -6.63, "lowest_empty": -2.87}, "HSE06-D3(BJ)": {"highest_filled": -7.41, "lowest_empty": -2.54}}}}, "precursor_on_the_clean_surfaces": {"Ru(0001)": {"cell": "1.01 nm², 64 atoms before the gas, 3×3 k-points and 540 eV", "doubts": ["Some of these results are doubtful; see the notes after them."], "whole_molecule": {"held_by": "10 bonds between its C and the face's Ru, 3 bonds between its Ru and the face's Ru and 1 bond between its O and the face's Ru", "shortest_distances_Å": {"its C to the face's Ru": 2.0, "its Ru to the face's Ru": 2.66, "its O to the face's Ru": 2.19}, "its_most_stretched_bond": "Ru–C, by 61%", "bader_charge_of_the_bound_molecule_e": -1.39, "binding_energy_eV": {"r²SCAN+rVV10": -4.17, "rev-vdW-DF2": -3.54, "optB88-vdW": -3.2, "spread": "0.97 eV (23%)"}, "vibrations": "calculated", "desorption": {"log10_prefactor_per_second_at_250_C": 18.9, "log10_rate_constant_per_second": {"r²SCAN+rVV10": [-32.3, -22.5, -15.8], "rev-vdW-DF2": [-24.7, -16.3, -10.7], "optB88-vdW": [-20.7, -13.1, -8.0], "spread": [11.6, 9.4, 7.8]}}}, "fastest_reaction_by_r²SCAN+rVV10_at_250_C": {"equation": "Ru(tmm)(CO)₃ → C₇H₅O₃Ru* + H*, by C–H scission", "doubts": ["Its top is the highest structure on the lowest way through all that DFT's search calculated, and may be no true saddle.", "Some of these results are doubtful; see the notes after them."], "sort": "scission of one of its C–H bonds", "lengths_at_its_top_Å": {"C–H, parting": 1.57}, "bader_charge_of_the_gas's_atoms_at_its_end_e": -1.74, "barrier_eV": {"r²SCAN+rVV10": 0.26, "rev-vdW-DF2": 0.26, "optB88-vdW": 0.31, "spread": "0.05 eV (19%)"}, "top_eV": {"r²SCAN+rVV10": -3.91, "rev-vdW-DF2": -3.27, "optB88-vdW": -2.89, "spread": "1.02 eV (26%)"}, "reaction_energy_eV": {"r²SCAN+rVV10": -4.55, "rev-vdW-DF2": -3.88, "optB88-vdW": -3.49, "spread": "1.06 eV (23%)"}, "vibrations": "calculated", "log10_prefactor_per_second_at_250_C": 13.1, "notes_on_the_results": {"doubts": ["An approximate top stands in for its transition state, so its rate is rough."]}}, "log10_rate_of_the_fastest_reaction_per_site_per_second": {"r²SCAN+rVV10": [4.2, 4.2, 4.1], "rev-vdW-DF2": [4.2, 4.2, 4.1], "optB88-vdW": [4.2, 4.2, 4.1], "spread": [0.0, 0.0, 0.0]}, "other_reactions": [{"equation": "Ru(tmm)(CO)₃ → Ru(tmm)(CO)₂* + CO*", "doubts": ["Some of these results are doubtful; see the notes after them."], "r²SCAN+rVV10": {"reaction_energy_eV": -4.26}, "notes_on_the_results": {"doubts": ["At 250 °C its product mostly falls back.", "Its top has no imaginary vibration among the atoms that were moved, so it's very flat, or needs more of the face to move.", "Its reaction energy is that of a lower form of the product, to which no way was calculated."]}}], "notes_on_the_results": {"doubts": ["The bound molecule has a bond far longer than in the gas (Ru–C, by 61%), so it's only loosely called whole. Its binding, and the barriers that count from it, are those of a molecule that has already opened or partly come apart."]}}, "Ta₂O₅": {"cell": "1.27 nm², 102 atoms before the gas, 1×1 k-points and 540 eV", "whole_molecule": {"held_by": "1 hydrogen bond between its O and the face's H", "shortest_distances_Å": {"its O to the face's H": 2.14}, "bader_charge_of_the_bound_molecule_e": 0.0, "binding_energy_eV": {"r²SCAN+rVV10": -0.96, "rev-vdW-DF2": -0.75, "optB88-vdW": -1.06, "HSE06-D3(BJ)": -1.12, "ωB97M-V": -1.04, "spread": "0.37 eV (39%)"}, "vibrations": "calculated", "desorption": {"log10_prefactor_per_second_at_250_C": 17.5, "log10_rate_constant_per_second": {"r²SCAN+rVV10": [7.3, 9.3, 10.6], "rev-vdW-DF2": [9.9, 11.4, 12.4], "optB88-vdW": [6.1, 8.3, 9.8], "HSE06-D3(BJ)": [5.5, 7.8, 9.3], "ωB97M-V": [6.4, 8.5, 10.0], "spread": [4.4, 3.6, 3.1]}}}, "fastest_reaction_by_r²SCAN+rVV10_at_250_C": {"equation": "O–H* + Ru(tmm)(CO)₃ → O–Ru(CO)₃(tmm·H)*", "doubts": ["Some of these results are doubtful; see the notes after them."], "sort": "addition of the face's O–H to its tmm ligand and its Ru", "lengths_at_its_top_Å": {"O–H, parting": 1.45, "H–C, forming": 1.35, "Ru–O, forming": 3.2}, "bader_charge_of_the_gas's_atoms_at_its_end_e": 0.71, "barrier_eV": {"r²SCAN+rVV10": 1.22, "rev-vdW-DF2": 1.08, "optB88-vdW": 1.13, "HSE06-D3(BJ)": 1.25, "ωB97M-V": 1.28, "spread": "0.20 eV (16%)"}, "top_eV": {"r²SCAN+rVV10": 0.26, "rev-vdW-DF2": 0.33, "optB88-vdW": 0.06, "HSE06-D3(BJ)": 0.14, "ωB97M-V": 0.24, "spread": "0.27 eV (104%)"}, "reaction_energy_eV": {"r²SCAN+rVV10": -1.41, "rev-vdW-DF2": -1.19, "optB88-vdW": -1.57, "HSE06-D3(BJ)": -1.49, "ωB97M-V": -1.54, "spread": "0.38 eV (27%)"}, "vibrations": "calculated", "log10_prefactor_per_second_at_250_C": 12.9, "notes_on_the_results": {"doubts": ["A path with a saddle 0.24 eV lower was passed over, for its poorer product or its other stages.", "Its reaction energy is that of a lower form of the product, to which no way was calculated."]}}, "log10_rate_of_the_fastest_reaction_per_site_per_second": {"r²SCAN+rVV10": [-3.3, -2.8, -3.4], "rev-vdW-DF2": [-4.2, -3.8, -5.1], "optB88-vdW": [-1.0, -1.0, -2.0], "HSE06-D3(BJ)": [-1.9, -1.7, -2.7], "ωB97M-V": [-3.1, -2.6, -2.6], "spread": [3.2, 2.8, 3.1]}, "other_reactions": [{"equation": "Ru(tmm)(CO)₃ → Ru(tmm)(CO)₂* + CO", "r²SCAN+rVV10": {"reaction_energy_with_the_by_product_in_the_gas_eV": 0.4}}]}}, "inhibitor_on_the_clean_surfaces": {"Ru(0001)": {"cell": "1.01 nm², 64 atoms before the gas, 3×3 k-points and 540 eV", "whole_molecule": {"held_by": "1 bond between its O and the face's Ru", "shortest_distances_Å": {"its O to the face's Ru": 2.15}, "its_most_stretched_bond": "O–H, by 4%", "bader_charge_of_the_bound_molecule_e": -0.04, "binding_energy_eV": {"r²SCAN+rVV10": -1.11, "rev-vdW-DF2": -0.92, "optB88-vdW": -0.95, "spread": "0.19 eV (17%)"}, "vibrations": "calculated", "desorption": {"log10_prefactor_per_second_at_250_C": 16.7, "log10_rate_constant_per_second": {"r²SCAN+rVV10": [4.2, 6.6, 8.2], "rev-vdW-DF2": [6.4, 8.4, 9.7], "optB88-vdW": [6.1, 8.1, 9.5], "spread": [2.2, 1.8, 1.5]}}}, "fastest_reaction_by_r²SCAN+rVV10_at_250_C": {"equation": "AcOH → OAc* + H*, by O–H scission", "doubts": ["Some of these results are doubtful; see the notes after them."], "sort": "scission of its O–H bond", "lengths_at_its_top_Å": {"O–H, parting": 1.25}, "bader_charge_of_the_gas's_atoms_at_its_end_e": -0.89, "barrier_eV": {"r²SCAN+rVV10": 0.39, "rev-vdW-DF2": 0.41, "optB88-vdW": 0.44, "spread": "0.05 eV (13%)"}, "top_eV": {"r²SCAN+rVV10": -0.72, "rev-vdW-DF2": -0.51, "optB88-vdW": -0.51, "spread": "0.21 eV (29%)"}, "vibrations": "calculated and estimated", "log10_prefactor_per_second_at_250_C": 12.8, "notes_on_the_results": {"doubts": ["Its reaction energy is that of a lower form of the product, to which no way was calculated."]}}, "log10_rate_of_the_fastest_reaction_per_site_per_second": {"r²SCAN+rVV10": [5.5, 5.5, 5.4], "rev-vdW-DF2": [5.5, 5.5, 5.4], "optB88-vdW": [5.5, 5.5, 5.4], "spread": [0.0, 0.0, 0.0]}, "other_reactions": [{"equation": "AcOH → C₂H₃O₂* + H*, by C–H scission", "doubts": ["Some of these results are doubtful; see the notes after them."], "notes_on_the_results": {"doubts": ["Its reaction energy is that of a lower form of the product, to which no way was calculated."]}}]}, "Ta₂O₅": {"cell": "1.27 nm², 102 atoms before the gas, 1×1 k-points and 540 eV", "whole_molecule": {"held_by": "1 bond between its O and the face's Ta and 1 hydrogen bond between its H and the face's O", "shortest_distances_Å": {"its O to the face's Ta": 2.16, "its H to the face's O": 1.44}, "its_most_stretched_bond": "O–H, by 10%", "bader_charge_of_the_bound_molecule_e": 0.02, "binding_energy_eV": {"r²SCAN+rVV10": -1.56, "rev-vdW-DF2": -1.42, "optB88-vdW": -1.59, "HSE06-D3(BJ)": -1.51, "ωB97M-V": -1.53, "spread": "0.17 eV (11%)"}, "vibrations": "calculated", "desorption": {"log10_prefactor_per_second_at_250_C": 18.1, "log10_rate_constant_per_second": {"r²SCAN+rVV10": [0.2, 3.6, 5.9], "rev-vdW-DF2": [1.8, 5.0, 7.1], "optB88-vdW": [-0.2, 3.3, 5.7], "HSE06-D3(BJ)": [0.8, 4.1, 6.3], "ωB97M-V": [0.5, 3.9, 6.2], "spread": [2.0, 1.7, 1.4]}}}, "fastest_reaction_by_r²SCAN+rVV10_at_250_C": {"equation": "OH* + AcOH → OAc* + H₂O (one of its paths)", "doubts": ["Its top is the highest structure on the lowest way through all that DFT's search calculated, and may be no true saddle.", "Its rate, and any one energy for its whole equation, let the by-product leave as the product takes its settled form, which has more bonds to the face. No barrier to that was searched for, so the rate is an upper limit.", "Some of these results are doubtful; see the notes after them."], "sort": "condensation of its O–H with the face's O–H group", "lengths_at_its_top_Å": {"O–H, parting": 1.18, "H–O, forming": 1.23, "Ta–O, forming": 2.1}, "barrier_eV": {"r²SCAN+rVV10": 0.36, "rev-vdW-DF2": 0.32, "optB88-vdW": 0.37, "HSE06-D3(BJ)": 0.44, "ωB97M-V": 0.44, "spread": "0.12 eV (33%)"}, "top_eV": {"r²SCAN+rVV10": -1.2, "rev-vdW-DF2": -1.1, "optB88-vdW": -1.22, "HSE06-D3(BJ)": -1.07, "ωB97M-V": -1.1, "spread": "0.15 eV (12%)"}, "reaction_energy_with_the_by_product_in_the_gas_eV": {"r²SCAN+rVV10": -0.31, "rev-vdW-DF2": -0.27, "optB88-vdW": -0.33, "HSE06-D3(BJ)": -0.28, "ωB97M-V": -0.33, "spread": "0.06 eV (19%)"}, "vibrations": "calculated and estimated", "log10_prefactor_per_second_at_250_C": 12.4, "notes_on_the_results": {"doubts": ["An approximate top stands in for its transition state, so its rate is rough."]}}, "log10_rate_of_the_fastest_reaction_per_site_per_second": {"r²SCAN+rVV10": [2.8, 5.2, 5.4], "rev-vdW-DF2": [3.9, 5.4, 5.4], "optB88-vdW": [2.7, 5.1, 5.4], "HSE06-D3(BJ)": [2.9, 5.2, 5.4], "ωB97M-V": [3.4, 5.3, 5.4], "spread": [1.2, 0.3, 0.0]}, "other_reactions": [{"equation": "AcOH → OAc* + H*, by O–H scission", "notes_on_the_results": {"doubts": ["At 250 °C its product mostly falls back."]}}, {"equation": "OH* + AcOH → OAc* + H₂O (one of its paths)", "doubts": ["Some of these results are doubtful; see the notes after them."], "r²SCAN+rVV10": {"reaction_energy_with_the_by_product_in_the_gas_eV": -0.48}, "notes_on_the_results": {"doubts": ["Its top has no imaginary vibration among the atoms that were moved, so it's very flat, or needs more of the face to move.", "Its saddle is that of one stage of the reaction, and wasn't joined to the reactants and the product, so a higher one may lie on the way."]}}]}}, "inhibitor_layers": {"Ru(0001)": {"form": "a layer of C₂H₃O₂ from AcOH, held by O–Ru bonds (AcOH → C₂H₃O₂* + ½ H₂)", "molecules_in_the_cell": 12, "molecules_per_nm2": 7.6, "height_Å": 4.6, "bonds_to_the_face": {"O–Ru": {"for_each_molecule": 2.0, "mean_Å": 2.08}}, "share_of_the_face_hidden_from_above": 0.99, "widest_opening_from_above_Å": 0.4, "widest_opening_with_one_missing_Å": 2.1, "energy_of_adding_the_first_eV": {"r²SCAN+rVV10": -1.55, "rev-vdW-DF2": -1.35, "optB88-vdW": -1.44, "spread": "0.20 eV (13%)"}, "loss_by_heat": {"equation": "C₂H₃O₂* → C₂H₃O* + O*", "doubts": ["An acid's layer on a metal may also decompose by C–H scission, which wasn't searched, and so may go far sooner than this.", "Some of these results are doubtful; see the notes after them."], "top_eV": {"r²SCAN+rVV10": 2.78, "rev-vdW-DF2": 2.71, "optB88-vdW": 2.79, "spread": "0.08 eV (3%)"}, "reaction_energy_eV": {"r²SCAN+rVV10": 2.07, "rev-vdW-DF2": 2.01, "optB88-vdW": 2.04, "spread": "0.06 eV (3%)"}, "vibrations": "calculated and estimated", "log10_rate_of_crossing_its_top_per_molecule_per_second": {"r²SCAN+rVV10": [-19.1, -12.9, -8.7], "rev-vdW-DF2": [-18.3, -12.3, -8.2], "optB88-vdW": [-19.3, -13.0, -8.8], "spread": [1.0, 0.7, 0.6]}, "notes_on_the_results": {"doubts": ["By r²SCAN+rVV10 at 250 °C its product mostly falls back, so its rate of crossing is an upper limit on its decomposing by this path.", "In C₂H₃O₂* → C₂H₃O* + O* nothing was followed to the gas. Its products lie where the path ended, which may be far above their lowest places. So the molecule may decompose nearly as fast as it crosses that top."]}}, "loss_by_H₂": {"equation": "C₂H₃O₂* + H₂ → AcOH + H*", "doubts": ["Some of these results are doubtful; see the notes after them."], "reaction_energy_with_the_by_product_in_the_gas_eV": {"r²SCAN+rVV10": 1.78, "rev-vdW-DF2": 1.55, "optB88-vdW": 1.76, "spread": "0.23 eV (13%)"}, "vibrations": "calculated", "notes_on_the_results": {"doubts": ["This is of H₂'s binding. The face has rearranged under the bound molecule, in that 1 of its Ru–O bonds parted. The binding includes that, and no barrier to it was searched for."]}}}, "Ta₂O₅": {"form": "a layer of C₂H₃O₂ from AcOH, held by O–Ta bonds, in place of some of the face's OH (AcOH + OH* → C₂H₃O₂* + H₂O)", "molecules_in_the_cell": 5, "molecules_per_nm2": 3.9, "height_Å": 2.2, "bonds_to_the_face": {"O–Ta": {"for_each_molecule": 1.4, "mean_Å": 2.11}, "C–Ta": {"for_each_molecule": 0.4, "mean_Å": 2.54}}, "hydrogen_bonds": {"its O–H to the face's O": {"for_each_molecule": 0.2, "mean_Å": 1.62}}, "share_of_the_face_hidden_from_above": 0.69, "widest_opening_from_above_Å": 3.2, "widest_opening_with_one_missing_Å": 5.7, "energy_of_adding_the_first_eV": {"r²SCAN+rVV10": -0.51, "rev-vdW-DF2": -0.48, "optB88-vdW": -0.57, "HSE06-D3(BJ)": -0.61, "ωB97M-V": -0.53, "spread": "0.13 eV (25%)"}, "loss_by_heat": {"equation": "AcOH* → AcOH", "doubts": ["Some of these results are doubtful; see the notes after them."], "top_eV": {"r²SCAN+rVV10": 0.82, "rev-vdW-DF2": 0.75, "optB88-vdW": 0.72, "HSE06-D3(BJ)": 0.77, "ωB97M-V": 0.75, "spread": "0.10 eV (12%)"}, "reaction_energy_with_the_by_product_in_the_gas_eV": {"r²SCAN+rVV10": 1.08, "rev-vdW-DF2": 0.96, "optB88-vdW": 1.15, "HSE06-D3(BJ)": 1.09, "ωB97M-V": 1.03, "spread": "0.19 eV (18%)"}, "vibrations": "calculated and estimated", "log10_rate_per_molecule_per_second": {"r²SCAN+rVV10": [2.5, 4.6, 6.0], "rev-vdW-DF2": [3.4, 5.3, 6.6], "optB88-vdW": [3.7, 5.6, 6.8], "HSE06-D3(BJ)": [3.1, 5.1, 6.5], "ωB97M-V": [3.4, 5.3, 6.6], "spread": [1.2, 1.0, 0.8]}, "notes_on_the_results": {"doubts": ["Its top has no imaginary vibration among the atoms that were moved, so it's very flat, or needs more of the face to move.", "Its saddle is very loose, or another motion's.", "The step AcOH* → AcOH uses up a cell's 1 remaining acidic H, so by itself it can take at most 1 of its 5 molecules, and only thins the layer.", "The layer is crowded, in that its weakest molecule gains up to 0.5 eV less than a lone one in r²SCAN+rVV10. Any one molecule's loss can relieve that, so a fast loss may only thin the layer."]}}, "loss_by_H₂": {"equation": "C₂H₃O₂* + H₂ → AcOH + H*", "doubts": ["Some of these results are doubtful; see the notes after them."], "reaction_energy_with_the_by_product_in_the_gas_eV": {"r²SCAN+rVV10": 1.75, "rev-vdW-DF2": 1.68, "optB88-vdW": 1.84, "HSE06-D3(BJ)": 1.48, "ωB97M-V": 1.64, "spread": "0.36 eV (21%)"}, "vibrations": "calculated", "notes_on_the_results": {"doubts": ["This is of H₂'s binding. The face has rearranged under the bound molecule, in that 1 of its Ta–O bonds parted. The binding includes that, and no barrier to it was searched for.", "The layer is crowded, in that its weakest molecule gains up to 0.5 eV less than a lone one in r²SCAN+rVV10. Any one molecule's loss can relieve that, so a fast loss may only thin the layer."]}}}}, "precursor_on_a_full_layer": {"Ru(0001)": {"cell": "1.57 nm², with 184 atoms in the slab and its layer, 2×2 k-points and a cutoff of 540 eV", "whole_molecule": {"held_by": "no bond or hydrogen bond, going by distances", "shortest_distances_Å": {"its O to an inhibitor's H": 2.69}, "height_of_its_Ru_above_the_undisturbed_layer's_highest_heavy_atom_Å": 4.0, "bader_charge_of_the_bound_molecule_e": -0.01, "binding_energy_eV": {"r²SCAN+rVV10": -0.39, "rev-vdW-DF2": -0.3, "optB88-vdW": -0.48, "spread": "0.18 eV (46%)"}, "vibrations": "estimated", "desorption": {"log10_rate_constant_per_second": {"r²SCAN+rVV10": ["at once", "at once", "at once"], "rev-vdW-DF2": ["at once", "at once", "at once"], "optB88-vdW": ["at once", "at once", "at once"]}}}, "fastest_reaction_by_r²SCAN+rVV10_at_250_C": {"equation": "[C₂H₃O₂]* + Ru(tmm)(CO)₃ → [C₂H₃O₂]Ru(tmm)(CO)₂* + CO, where the inhibitor's group is in square brackets", "doubts": ["Some of these results are doubtful; see the notes after them."], "sort": "an attack at a lone pair of the inhibitor's O", "lengths_at_its_top_Å": {"Ru–C, parting": 2.69, "Ru–O, forming": 2.68}, "barrier_eV": {"r²SCAN+rVV10": 2.38, "rev-vdW-DF2": 2.35, "optB88-vdW": 2.26, "spread": "0.12 eV (5%)"}, "reaction_energy_with_the_by_product_in_the_gas_eV": {"r²SCAN+rVV10": 1.54, "rev-vdW-DF2": 1.6, "optB88-vdW": 1.37, "spread": "0.23 eV (15%)"}, "desorption_barrier_of_the_by_product_eV": {"r²SCAN+rVV10": 0.13, "rev-vdW-DF2": 0.12, "optB88-vdW": 0.18, "spread": "0.06 eV (46%)"}, "vibrations": "estimated", "log10_prefactor_per_second_at_250_C": 12.8, "notes_on_the_results": {"doubts": ["Its saddle wasn't followed down to the reactants and the products."]}}, "log10_rate_of_the_fastest_reaction_per_site_per_second": {"r²SCAN+rVV10": [-24.2, -19.8, -16.7], "rev-vdW-DF2": [-24.9, -20.3, -17.2], "optB88-vdW": [-21.7, -17.7, -15.0], "spread": [3.2, 2.6, 2.2]}}, "Ta₂O₅": {"note": "These take the layer as given, though r²SCAN+rVV10 doesn't show it to stay at 150 or 250 or 350 °C.", "cell": "1.27 nm², with 127 atoms in the slab and its layer, 1×1 k-points and a cutoff of 540 eV", "not_searched": ["The layer leaves no site for addition of the face's O–H to its tmm ligand and its Ru."], "whole_molecule": {"held_by": "no bond or hydrogen bond, going by distances", "shortest_distances_Å": {"its H to an inhibitor's C": 2.47}, "height_of_its_Ru_above_the_undisturbed_layer's_highest_heavy_atom_Å": -1.0, "bader_charge_of_the_bound_molecule_e": 0.01, "binding_energy_eV": {"r²SCAN+rVV10": -0.88, "rev-vdW-DF2": -0.65, "optB88-vdW": -1.02, "HSE06-D3(BJ)": -0.89, "ωB97M-V": -0.94, "spread": "0.37 eV (42%)"}, "vibrations": "estimated", "desorption": {"log10_prefactor_per_second_at_250_C": 17.6, "log10_rate_constant_per_second": {"r²SCAN+rVV10": [8.4, 10.2, 11.4], "rev-vdW-DF2": [11.1, 12.4, "at once"], "optB88-vdW": [6.7, 8.8, 10.2], "HSE06-D3(BJ)": [8.3, 10.1, 11.3], "ωB97M-V": [7.7, 9.6, 10.9], "spread": [4.4, 3.6, null]}}}, "fastest_reaction_by_r²SCAN+rVV10_at_250_C": {"equation": "Ru(tmm)(CO)₃ → Ru(tmm)(CO)₂* + CO", "doubts": ["Some of these results are doubtful; see the notes after them."], "sort": "loss of its CO to the gas", "lengths_at_its_top_Å": {"Ru–C, parting": 2.9, "Ru–O, forming": 2.73}, "barrier_eV": {"r²SCAN+rVV10": 1.79, "rev-vdW-DF2": 1.8, "optB88-vdW": 1.64, "HSE06-D3(BJ)": 1.77, "ωB97M-V": 1.53, "spread": "0.27 eV (15%)"}, "reaction_energy_with_the_by_product_in_the_gas_eV": {"r²SCAN+rVV10": 0.62, "rev-vdW-DF2": 0.84, "optB88-vdW": 0.41, "HSE06-D3(BJ)": 0.51, "ωB97M-V": 0.22, "spread": "0.62 eV (100%)"}, "desorption_barrier_of_the_by_product_eV": {"r²SCAN+rVV10": 0.14, "rev-vdW-DF2": 0.13, "optB88-vdW": 0.19, "HSE06-D3(BJ)": 0.16, "ωB97M-V": 0.15, "spread": "0.06 eV (43%)"}, "vibrations": "calculated and estimated", "log10_prefactor_per_second_at_250_C": 13.2, "notes_on_the_results": {"doubts": ["Its saddle wasn't followed down to the reactants and the products.", "The search met a form of the layer that lies 0.26 eV below the one that it was given, and its energies count from that."]}}, "log10_rate_of_the_fastest_reaction_per_site_per_second": {"r²SCAN+rVV10": [-12.2, -9.9, -8.4], "rev-vdW-DF2": [-14.4, -11.7, -9.9], "optB88-vdW": [-8.6, -7.1, -6.0], "HSE06-D3(BJ)": [-11.7, -9.6, -8.1], "ωB97M-V": [-8.4, -6.9, -5.8], "spread": [6.0, 4.8, 4.1]}, "other_reactions": [{"equation": "[C₂H₃O₂]* + Ru(tmm)(CO)₃ → [C₂H₃O₂]Ru(tmm)(CO)₂* + CO, where the inhibitor's group is in square brackets", "doubts": ["Some of these results are doubtful; see the notes after them."], "r²SCAN+rVV10": {"reaction_energy_with_the_by_product_in_the_gas_eV": 0.78}, "notes_on_the_results": {"doubts": ["Its saddle wasn't followed down to the reactants and the products.", "The search took the layer to a lower form. Relaxed alone in r²SCAN+rVV10, it lies 0.10 eV lower for the reaction's top, and that energy counts from it. No barrier to the layer's change was calculated."]}}]}}, "precursor_on_a_layer_with_one_molecule_missing": {"Ru(0001)": {"cell": "1.57 nm², with 177 atoms in the slab and its layer, 2×2 k-points and a cutoff of 540 eV", "doubts": ["Some of these results are doubtful; see the notes after them."], "whole_molecule": {"held_by": "no bond or hydrogen bond, going by distances", "shortest_distances_Å": {"its C to an inhibitor's H": 2.66}, "height_of_its_Ru_above_the_undisturbed_layer's_highest_heavy_atom_Å": 2.7, "bader_charge_of_the_bound_molecule_e": -0.02, "binding_energy_eV": {"r²SCAN+rVV10": -0.47, "rev-vdW-DF2": -0.32, "optB88-vdW": -0.59, "spread": "0.27 eV (57%)"}, "vibrations": "estimated", "desorption": {"log10_rate_constant_per_second": {"r²SCAN+rVV10": ["at once", "at once", "at once"], "rev-vdW-DF2": ["at once", "at once", "at once"], "optB88-vdW": [11.9, 13.0, "at once"]}}}, "fastest_reaction_by_r²SCAN+rVV10_at_250_C": {"equation": "Ru(tmm)(CO)₃ → C₇H₅O₃Ru* + H*, by C–H scission", "doubts": ["Some of these results are doubtful; see the notes after them."], "sort": "scission of one of its C–H bonds", "lengths_at_its_top_Å": {"C–H, parting": 1.56}, "barrier_eV": {"r²SCAN+rVV10": 1.99, "rev-vdW-DF2": 2.15, "optB88-vdW": 2.32, "spread": "0.33 eV (17%)"}, "top_eV": {"r²SCAN+rVV10": 1.52, "rev-vdW-DF2": 1.83, "optB88-vdW": 1.74, "spread": "0.31 eV (20%)"}, "vibrations": "estimated", "log10_prefactor_per_second_at_250_C": 11.5, "notes_on_the_results": {"doubts": ["By r²SCAN+rVV10 at 250 °C its H could return within a second, so its rate holds only if that H is carried off."]}}, "log10_rate_of_the_fastest_reaction_per_site_per_second": {"r²SCAN+rVV10": [-18.5, -15.4, -13.2], "rev-vdW-DF2": [-22.2, -18.3, -15.7], "optB88-vdW": [-21.0, -17.2, -14.5], "spread": [3.7, 2.9, 2.5]}, "other_reactions": [{"equation": "[C₂H₃O₂]* + Ru(tmm)(CO)₃ → [C₂H₃O₂]Ru(tmm)(CO)₂* + CO, where the inhibitor's group is in square brackets", "doubts": ["Its by-product was started where a simple model of dispersion holds it well, so it may bind more strongly elsewhere on the surface.", "Some of these results are doubtful; see the notes after them."], "r²SCAN+rVV10": {"reaction_energy_with_the_by_product_in_the_gas_eV": 1.53}, "notes_on_the_results": {"doubts": ["Its saddle wasn't followed down to the reactants and the products."]}}], "notes_on_the_results": {"doubts": ["The search moved inhibitors by up to 2.1 Å across the face, and the energies include that. No barrier to those moves was calculated, so the layer may block more than this shows."]}}, "Ta₂O₅": {"note": "These take the layer as given, though r²SCAN+rVV10 doesn't show it to stay at 150 or 250 or 350 °C.", "cell": "1.27 nm², with 122 atoms in the slab and its layer, 1×1 k-points and a cutoff of 540 eV", "whole_molecule": {"held_by": "hydrogen bonding of its O to the face's H", "shortest_distances_Å": {"its O to the face's H": 2.24}, "height_of_its_Ru_above_the_undisturbed_layer's_highest_heavy_atom_Å": -1.4, "bader_charge_of_the_bound_molecule_e": 0.01, "binding_energy_eV": {"r²SCAN+rVV10": -1.16, "rev-vdW-DF2": -1.0, "optB88-vdW": -1.38, "HSE06-D3(BJ)": -1.25, "ωB97M-V": -1.21, "spread": "0.38 eV (33%)"}, "vibrations": "estimated", "desorption": {"log10_prefactor_per_second_at_250_C": 17.6, "log10_rate_constant_per_second": {"r²SCAN+rVV10": [5.1, 7.5, 9.1], "rev-vdW-DF2": [7.0, 9.0, 10.4], "optB88-vdW": [2.4, 5.3, 7.3], "HSE06-D3(BJ)": [3.9, 6.6, 8.3], "ωB97M-V": [4.4, 7.0, 8.7], "spread": [4.6, 3.7, 3.1]}}}, "fastest_reaction_by_r²SCAN+rVV10_at_250_C": {"equation": "O–H* + Ru(tmm)(CO)₃ → O–Ru(CO)₃(tmm·H)*", "doubts": ["Some of these results are doubtful; see the notes after them."], "sort": "addition of the face's O–H to its tmm ligand and its Ru", "lengths_at_its_top_Å": {"O–H, parting": 1.4, "H–C, forming": 1.36, "Ru–O, forming": 3.26}, "barrier_eV": {"r²SCAN+rVV10": 1.18, "rev-vdW-DF2": 1.1, "optB88-vdW": 1.12, "HSE06-D3(BJ)": 1.15, "ωB97M-V": 1.21, "spread": "0.11 eV (9%)"}, "top_eV": {"r²SCAN+rVV10": 0.02, "rev-vdW-DF2": 0.1, "optB88-vdW": -0.27, "HSE06-D3(BJ)": -0.11, "ωB97M-V": -0.01, "spread": "0.37 eV"}, "vibrations": "calculated and estimated", "log10_prefactor_per_second_at_250_C": 12.7, "notes_on_the_results": {"doubts": ["By r²SCAN+rVV10 at 250 °C its product mostly falls back, so its rate rests on the assumed further step, and would be higher if that is quicker."]}}, "log10_rate_of_the_fastest_reaction_per_site_per_second": {"r²SCAN+rVV10": [-6.0, -7.6, -7.5], "rev-vdW-DF2": [-8.7, -9.7, -8.2], "optB88-vdW": [-4.9, -5.2, -4.9], "HSE06-D3(BJ)": [-6.0, -7.2, -6.3], "ωB97M-V": [-4.6, -6.3, -6.2], "spread": [4.1, 4.5, 3.3]}}}, "comparison": {"about": "These are calculated steps on ideal slabs, and no forecast of whether or where a film grows, even where the methods agree. A rule that we built on such steps called 22 of 50 published cases of selective deposition rightly (44%), where always saying “no selectivity” gets 25. What follows comes from the same states as the rates above. The precursor's uptake is how often an empty site gains it for at least a second. Where the bound molecule stays that long, every collision is assumed to count, less any that a calculated saddle before that state turns back. Otherwise it's the collisions times the chance of its likeliest reaction that leaves its central atom there. It has a range where a product can fall back or carry that atom off, or where the whole molecule, if it ignored its neighbours, would fill most sites but leaves within a second, as the further step that uses that state up takes a second or no time. Where r²SCAN+rVV10 has a by-product leave within that second, its calculated exit is the further step, and gives no range. By our own criterion the inhibitor stays where a lone molecule takes the layer's form within 100 s at 100 Pa, and then can't return to the gas within a second. A form that loses an H to a metal, or an acidic one to a bare metallic nitride's N or a metal's adsorbed O (whose hop to the metal is assumed), stays instead unless it's over 0.2 eV uphill in free energy, with that H adsorbed or gone as H₂ at 0.1 Pa, and always where we lack the H's energy. The layer is then taken to be complete, unless heat removes one of its molecules, or takes one over the top of a scission on a metal (other than a β hydrogen's), within a second, which may only thin it, and the precursor then has no rate. Nor has it where a form that wouldn't last crosses such a top, or loses one of two fragments other than H, sooner than it returns to the gas. Otherwise, where no form stays the surface is taken to be clean, though a few molecules may still break there, and where only another form does, whose layer wasn't calculated, the precursor has no rate. A layer is full by our own cut-off on what a further molecule gains, and a missing molecule's site is as it was before the inhibitor came. Further bonds, cross-links and reactions of a molecule's leftover ligands are left out, and only a few sorts of loss were searched. A form that has given off a by-product is assumed not to return, though on a hydroxylated oxide it might, by taking a neighbouring OH's proton.", "the_inhibitor's_fate": {"Ru(0001)": {"note": "These leave out a possible way of decomposing, which wasn't searched.", "r²SCAN+rVV10": ["stays", "stays", "stays"], "rev-vdW-DF2": ["stays", "stays", "stays"], "optB88-vdW": ["stays", "stays", "stays"]}, "Ta₂O₅": {"r²SCAN+rVV10": ["is thinned by heat", "is thinned by heat", "is thinned by heat"], "rev-vdW-DF2": ["is thinned by heat", "is thinned by heat", "is thinned by heat"], "optB88-vdW": ["is thinned by heat", "is thinned by heat", "is thinned by heat"], "HSE06-D3(BJ)": ["is thinned by heat", "is thinned by heat", "is thinned by heat"], "ωB97M-V": ["is thinned by heat", "is thinned by heat", "is thinned by heat"]}}, "log10_of_the_precursor's_uptake_on_Ru(0001)_over_that_on_Ta₂O₅": {"without the inhibitor": {"r²SCAN+rVV10": [7.5, 7.0, 7.5], "rev-vdW-DF2": [8.4, 8.0, "7.2 to 9.3"], "optB88-vdW": [5.2, 5.1, "5.0 to 6.2"], "spread": [3.2, 2.9, 3.1]}}, "at_250_C": {"the inhibitor": "By r²SCAN+rVV10, on Ru(0001) the inhibitor stays, and on Ta₂O₅ it is thinned by heat. On Ru(0001) the layer may decompose far sooner than calculated, by a scission that wasn't searched. On Ta₂O₅ heat removes a better-held molecule of the layer in very roughly 10^-5 s (AcOH* → AcOH, +1.1 eV), but that uses up the acidic H, and so only thins it. What that leaves can differ from the calculated gap. The film's own surface is like Ru(0001), so in this model further doses of the inhibitor would fare on the film as they do there.", "without the inhibitor": "By r²SCAN+rVV10, on Ru(0001) the precursor binds by 4.2 eV and stays, and is assumed to be taken up at every collision, which is an upper limit, as any barrier on its way in is left out. On Ru(0001) its bound state already has a bond far longer than in the gas, and so is partly reacted. On Ta₂O₅ the precursor is taken up by reacting (O–H* + Ru(tmm)(CO)₃ → O–Ru(CO)₃(tmm·H)*), at about 10^-3 s⁻¹. On Ta₂O₅ that reaction may have an easier way than the one that is given, so the rate may be too low. Its calculated uptake is at least tenfold faster on Ru(0001) by all 3 methods."}}, "run_times": {"about": "Measured hours of all the calculations that this pair draws on, most of which other records share. A card is a GPU.", "programs": ["dft", "dft", "PET-MAD-S 1.6.0", "dft-python", "simple-dftd3 1.7"], "r²SCAN+rVV10": {"core_hours": 1805.05, "card_hours": 0.59}, "rev-vdW-DF2": {"core_hours": 277.81}, "optB88-vdW": {"core_hours": 284.38}, "HSE06-D3(BJ)": {"core_hours": 109.85, "card_hours": 0.18}, "ωB97M-V": {"core_hours": 319.78, "card_hours": 0.46}, "searches, and other runs": {"core_hours": 861.48, "card_hours": 0.35}}}